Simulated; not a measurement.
{"formula": "Tb3ReO7", "space_group": "Amm2", "property": "electric field gradients and quadrupole couplings", "method": {"name": "r²SCAN", "program": "our DFT code", "known_error": "In our tests on 74 crystals, none a known magnet or with a U, 83 quadrupole couplings lay typically 10% from the measured ones, but small ones can be far off, and in four salts with nearly degenerate d orbitals Fe's Mössbauer splittings were mostly 1.6 to 3 times too large."}, "notes": ["The gradients are for atoms at rest. Vzz is the tensor's principal value of largest size. A coupling is the size of eQVzz/h, for the isotope's tabulated quadrupole moment Q (Stone, IAEA, INDC(NDS)-0833, 2021). A site's number counts its element's sites in the structure's order. The gradients are calculated with harder PAW data than usual, which can change the gradients at elements other than Re by about a tenth.", "Spin–orbit coupling is left out, which can move the gradients at and beside Re. In our tests it moved some heavy elements' by next to nothing, and Bi's in Bi₂Se₃ by over half.", "The gradients are those of the magnetic state, whose order, uneven filling of the orbitals or slight distortion can give a site a gradient or an asymmetry that the structure's symmetry forbids. Where it makes a site's atoms differ, the largest is given. An NQR line leaves out the hyperfine field of that order, which would split it.", "Any hyperfine field from the 4f moments of Tb is left out.", "The remaining notes are on the crystal's structure and ground state.", "Tb is calculated as trivalent, with its 4f electrons held in the core, so their moment and levels are left out. Its PAW file is pslibrary's, regenerated with an added f projector that was set by agreement with VASP.", "Tb's filled 4f level can really lie above the anions' bands, and narrow the gap greatly.", "r²SCAN can choose the wrong magnetic order, or give one to a crystal that really has none."], "caution": "Some of these results are doubtful; see the notes after them.", "values": {"sites": {"Tb1": {"Vzz_1e21_V_per_m2": null}, "Tb2": {"Vzz_1e21_V_per_m2": null}, "Tb3": {"Vzz_1e21_V_per_m2": null}, "Re": {"Vzz_1e21_V_per_m2": -18.0, "asymmetry": 0.28, "Vzz_axis": "towards a neighbouring O", "isotope": "187Re", "quadrupole_coupling_size_MHz": 843, "highest_NQR_line_MHz": 249}, "O1": {"Vzz_1e21_V_per_m2": 5.29, "asymmetry": 0.25, "isotope": "17O", "quadrupole_coupling_size_MHz": 3.28, "highest_NQR_line_MHz": 0.971}, "O2": {"Vzz_1e21_V_per_m2": 5.59, "asymmetry": 0.27, "isotope": "17O", "quadrupole_coupling_size_MHz": 3.46, "highest_NQR_line_MHz": 1.02}, "O3": {"Vzz_1e21_V_per_m2": 1.84, "asymmetry": 0.96, "isotope": "17O", "quadrupole_coupling_size_MHz": 1.14, "highest_NQR_line_MHz": 0.304}, "O4": {"Vzz_1e21_V_per_m2": 1.61, "asymmetry": 0.39, "isotope": "17O", "quadrupole_coupling_size_MHz": 0.997, "highest_NQR_line_MHz": 0.291}, "O5": {"Vzz_1e21_V_per_m2": 3.07, "asymmetry": 0.88, "isotope": "17O", "quadrupole_coupling_size_MHz": 1.9, "highest_NQR_line_MHz": 0.513}, "O6": {"Vzz_1e21_V_per_m2": -4.07, "asymmetry": 0.7, "isotope": "17O", "quadrupole_coupling_size_MHz": 2.52, "highest_NQR_line_MHz": 0.7}}}, "structure": {"cell": {"a": 7.385, "b": 10.467, "c": 7.446}, "sites": [["Tb", "4c", 0.247, 0, 0], ["Tb", "4d", 0, 0.222, 0.3356], ["Tb", "4e", 0.5, 0.2264, 0.749], ["Re", "4c", 0.2517, 0, 0.5435], ["O", "2a", 0, 0, 0.4537], ["O", "2b", 0.5, 0, 0.6489], ["O", "4d", 0, 0.1349, 0.0639], ["O", "4e", 0.5, 0.1323, 0.0239], ["O", "8f", 0.2119, 0.1259, 0.7421], ["O", "8f", 0.2925, 0.135, 0.3796]], "relaxed_in": "r²SCAN", "starting_structure": "a measured one from the Crystallography Open Database"}, "ground_state": {"method": "r²SCAN", "program": "our DFT code", "energy_above_hull_meV_per_atom": 32, "magnetic_order_without_4f_moments": "antiferromagnetic"}, "notes_on_the_results": {"notes": ["In 10²¹ V/m², Vzz comes out as +25.9 (asymmetry 0.54) at Tb1, +17.7 (asymmetry 0.92) at Tb2 and −18.6 (asymmetry 0.67) at Tb3. That isn't given as a value, since the 4f electrons are frozen as a round shell, which leaves out their own gradient.", "By Löwdin's projections, Re's d orbitals hold 4.79 electrons, and dxy + dx²−y² − (dxz + dyz)/2 − dz² is −0.42, with z along the axis of Vzz. These counts move charge from anions to cations, so they compare only between sites with like neighbours, and to about 0.03 electron. A positive imbalance makes Vzz more positive, but uneven p orbitals, which aren't counted, often outweigh it.", "Where the asymmetry is near 1, Vzz's sign and axis say little.", "The remaining notes are on the crystal's structure and ground state.", "The crystal's relaxation began in space group Cmcm with 22 atoms in the primitive cell, and didn't keep that symmetry.", "Against the structure on which the magnetic orders were first compared, the lowest one's relaxation strains the crystal by up to 2.5% and shifts atoms by up to 0.34 Å.", "Without a U, the gap in r²SCAN of a compound with moments on an open d shell can be several times too narrow.", "The ground state leaves out spin–orbit coupling, which is strong on Re, and can change or remove the moments, and with them the order and any gap."]}, "run_times": {"this_property": ["Our DFT code, r²SCAN single point with electric field gradients (44 atoms, 64 k-points, spin-polarised, 800 eV cutoff): 3.1 min on 16 vCPUs (AMD EPYC).", "Our DFT code, r²SCAN single point (44 atoms, 64 k-points, spin-polarised): 1.7 min on 16 vCPUs (AMD EPYC).", "Together these used 77 vCPU-minutes."]}}